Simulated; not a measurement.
{"material": "amorphous Ba₀.₇Al₀.₃O₁.₁₅ on GaN", "family": "amorphous insulators on GaN and silicon carbide", "design": {"channel": "GaN", "host": "Ba", "guest": "Al", "share": 0.3, "nitrogen": 0}, "what": "band alignment of amorphous Ba₀.₇Al₀.₃O₁.₁₅ on GaN(0001)", "method": "The line-up is the mean of 10 stacks in r²SCAN, and the insulator's edges are the median of 6 vibrating cells in dielectric-dependent PBE0. All were quenched with the learned potential PET-MAD. The channel's edges are HSE06's, with spin–orbit coupling. The code is our DFT code, but for the channel's lattice and spin–orbit shift and the permittivity, which are VASP's. The interfaces are abrupt, with no interlayer. A stack has a gap if r²SCAN gives it over 0.3 eV at its one k-point. The others are averaged in, and the barriers are unsound if they are the majority. VASP is version 6.6.1, in our patched build r9 for the channel, and our patched build r10 for the permittivity. Stacks and cells of the glass are tested by their structures, with limits of our own, and those that fail are left out of the means. A stack fails if no chain of bonds leads through its insulator, if it holds a molecule of N₂, or if it partly crystallised. A cell of the glass fails for either of the last two reasons, and also counts as partly crystallised if neighbouring cations' bond-order vectors q₆ overlap by over 0.5 on average. One with a bond between two anions is also run in r²SCAN on 2×2×2 k-points, and fails unless it has a gap of at least 0.5 eV there. Any that fail several tests are counted under only one. The method's own check against measurements was made without these tests. In 1 of the 6 cells of the glass that count, the conduction edge passes over a different number of empty levels in the snapshot than at rest, so its shift with the vibrations is partly a change of level. PET-MAD gives forces in two ways, as the gradient of its energy and by a quicker direct prediction, which needn't agree with it. The glass alone was quenched with the gradient. The stacks, and the glasses in the method's own check against measurements, were quenched with the direct forces. On average, the middles of the stacks' films are 88% as dense as the glass. The optical permittivity is from r²SCAN in VASP.", "check_against_measurements": {"summary": "Barriers for holes were compared with 18 photoemission values from three groups, mostly of simple oxides on GaN. A change of insulator within one group's values was 0.63 eV off, against 1.03 eV for predicting no change, but among the metal oxides alone it was hardly better than predicting no change. Barriers for electrons failed the same check (1.6 eV off, no better than no change), and oxynitrides, the interface's own dipole and the other properties are unchecked.", "properties": {"barrier for holes": {"bar": "missed, with an error in a change of 0.63 eV, where 0.5 was allowed and predicting no change gives 1.03", "least_change_taken_as_resolved": "0.65 eV"}}, "failed": {"barrier for electrons": "an error in a change of 1.63 eV, against a bar of 0.50 and 1.60 for predicting no change"}}, "known_limit": "Against 12 measured cases on GaN and SiC, ten of this method's conduction edges were within about 0.8 eV, as often high as low. MgO's was about 3 eV too low, and that of an oxide of Al and Ti 1.5 eV too high. So a change in the barrier for electrons between insulators was no better than predicting none.", "caveats": ["By our own rule, a cell is partly crystallised if its cations' strongest Bragg peak is over half a perfect crystal's. Glassy ones have 0.15 to 0.4 of it, and some lie between.", "The hybrid's gaps of these glasses can miss those of real films by about 2 eV either way. Silica's is 9.9 eV against a measured 8.9 (Afanas'ev and Stesmans, 2000), and MgO's barriers on GaN are 2.3 eV for holes and 0.1 for electrons, against a measured 1.2 and 2.8 (Supardan and colleagues, 2019)."], "percent_of_stacks_with_a_gap": 100.0, "channel_gap_ev": 3.154, "values": {"electron_barrier_ev": 1.72, "hole_barrier_ev": 0.314, "insulator_gap_ev": 5.188, "density_g_cm3": 4.725, "optical_permittivity": 3.229}, "standard_errors_of_sampling": {"electron_barrier_ev": 0.148, "hole_barrier_ev": 0.111, "insulator_gap_ev": 0.135, "density_g_cm3": 0.025, "optical_permittivity": 0.009}, "tests_of_the_structures": {"stacks": {"calculated": 10, "passed": 10}, "cells_of_the_glass": {"calculated": 6, "passed": 6}}, "definitions": "The barrier for holes is the channel's valence edge less the insulator's, and that for electrons is the insulator's conduction edge less the channel's. By our own rule, the glass's valence edge passes over one filled level for every 20 anions, which in oxides usually puts it 0.2 to 0.7 eV under the highest, and with nitrogen can put it further. Its conduction edge passes over up to as many empty levels that are spread over fewer than ten atoms.", "run_times": ["r²SCAN and HSE06 on the channel's crystal in our DFT code (4 atoms): 11 s on 16 vCPUs (Intel Xeon).", "melt and quench of the insulator on the channel with PET-MAD, 10 runs (278 atoms): 665 to 1,303 s each on 16 vCPUs (AMD EPYC, Intel Xeon).", "r²SCAN relaxation of the stack in our DFT code, 10 runs (368 atoms): 548 to 1,265 s each on 16 vCPUs (AMD EPYC, Intel Xeon).", "melt, quench and vibrations of the glass with PET-MAD, on its energy's gradient, 6 runs (99 atoms): 2,522 to 2,604 s each on 4 vCPUs (AMD EPYC).", "r²SCAN relaxation of the glass in our DFT code, 6 runs (99 atoms): 141 to 354 s each on 16 vCPUs (AMD EPYC, Intel Xeon).", "levels of the glass in our DFT code, once with HSE06 and twice with dielectric-dependent PBE0, 6 runs (99 atoms): 276 to 429 s each on 16 vCPUs (AMD EPYC, Intel Xeon)."]}